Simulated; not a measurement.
{"series": "Core levels of the products of the adsorption of Hacac on NHx-ended silicon nitride", "what_changes": "its form and face", "about": "These values are gathered from the members' own records, and the series may have further members that aren't given here. A pair of members is compared in the methods that have both. The methods disagree on it if two put it in opposite orders, each by more than any stated margin, and it's otherwise too close to tell if one is within that margin. Signs are counted likewise. A percentage is null where the mean size is within the margin. Agreement between methods doesn't show that they're right.", "quantities": [{"quantity": "O 1s binding energy from the clean face's vacuum level, in eV", "methods_and_checks": ["Plane-wave PAW DFT in VASP 6.6.1, as the difference of total energies with and without a core hole, corrected on a surface for the hole's periodic images. Each functional takes the same structure, which r²SCAN+rVV10 in our DFT code relaxed, mostly from a learned potential's proposal. Each element's binding energies are tied to one measured line, so the functionals' agreement on their size shows little, and it's their changes between members that test them. The runs have a frozen core, and on our test molecules r²SCAN's 2p shifts of Al, Si, P and S were on average 6 to 7% larger than all-electron PySCF's, by up to 0.6 eV, and some metals' were off by as large a share or more. A small shift whose initial- and final-state parts nearly cancel can be off by a larger one. A member with unlike atoms of an element gives the sort that its note names. Unless the quantity names an element, that atom can be of another element from one member to the next, as the one that binds comes first. Outside metals each face has its own zero, its vacuum level, so a change of binding energy between faces includes that of their potentials, and spectra wouldn't show it as it stands. Members can differ in their site and coverage, and their own records have the known errors."], "members": [{"member": "β-Si₃N₄(0001) with 6.0 NH₂ and 6.0 NH per nm²", "note": "1s of O in C5H7O2 (which has no bond to the surface), bonded to C; its sort is unchecked against measurements", "r²SCAN": 534.61, "HSE06": 534.5, "PBEsol": 534.72}, {"member": "β-Si₃N₄(10-10) with 4.5 NH₂ and 4.5 NH per nm²", "note": "1s of O in C5H7O2 (which has no bond to the surface), bonded to C; its sort is unchecked against measurements", "r²SCAN": 534.88, "HSE06": 534.78, "PBEsol": 534.98}], "agreement": {"margin": 0.1, "all methods": {"on_each_member's_sign": {"agree": 2, "disagree": 0}, "on_each_pair's_order": {"agree": 1, "disagree": 0}}, "HSE06 against r²SCAN": {"on_each_member's_sign": {"agree": 2, "disagree": 0}, "on_each_pair's_order": {"agree": 1, "disagree": 0}, "mean_difference": -0.105, "mean_absolute_difference_as_percent_of_the_mean_size": 0.0, "mean_absolute_difference_in_changes_between_members_as_percent_of_their_mean_size": 3.7}, "PBEsol against r²SCAN": {"on_each_member's_sign": {"agree": 2, "disagree": 0}, "on_each_pair's_order": {"agree": 1, "disagree": 0}, "mean_difference": 0.105, "mean_absolute_difference_as_percent_of_the_mean_size": 0.0, "mean_absolute_difference_in_changes_between_members_as_percent_of_their_mean_size": 3.7}}}, {"quantity": "shift from free Hacac's O bonded to C, in eV", "methods_and_checks": ["Plane-wave PAW DFT in VASP 6.6.1, as the difference of total energies with and without a core hole, corrected on a surface for the hole's periodic images. Each functional takes the same structure, which r²SCAN+rVV10 in our DFT code relaxed, mostly from a learned potential's proposal. Each element's binding energies are tied to one measured line, so the functionals' agreement on their size shows little, and it's their changes between members that test them. The runs have a frozen core, and on our test molecules r²SCAN's 2p shifts of Al, Si, P and S were on average 6 to 7% larger than all-electron PySCF's, by up to 0.6 eV, and some metals' were off by as large a share or more. A small shift whose initial- and final-state parts nearly cancel can be off by a larger one. A member with unlike atoms of an element gives the sort that its note names. Unless the quantity names an element, that atom can be of another element from one member to the next, as the one that binds comes first. Outside metals each face has its own zero, its vacuum level, so a change of binding energy between faces includes that of their potentials, and spectra wouldn't show it as it stands. Members can differ in their site and coverage, and their own records have the known errors."], "members": [{"member": "β-Si₃N₄(0001) with 6.0 NH₂ and 6.0 NH per nm²", "note": "1s of O in C5H7O2 (which has no bond to the surface), bonded to C; counted from free Hacac's O bonded to C; its sort is unchecked against measurements", "r²SCAN": -2.6, "HSE06": -2.69, "PBEsol": -2.61}, {"member": "β-Si₃N₄(10-10) with 4.5 NH₂ and 4.5 NH per nm²", "note": "1s of O in C5H7O2 (which has no bond to the surface), bonded to C; counted from free Hacac's O bonded to C; its sort is unchecked against measurements", "r²SCAN": -2.33, "HSE06": -2.41, "PBEsol": -2.35}], "agreement": {"margin": 0.1, "all methods": {"on_each_member's_sign": {"agree": 2, "disagree": 0}, "on_each_pair's_order": {"agree": 1, "disagree": 0}}, "HSE06 against r²SCAN": {"on_each_member's_sign": {"agree": 2, "disagree": 0}, "on_each_pair's_order": {"agree": 1, "disagree": 0}, "mean_difference": -0.085, "mean_absolute_difference_as_percent_of_the_mean_size": 3.4, "mean_absolute_difference_in_changes_between_members_as_percent_of_their_mean_size": 3.7}, "PBEsol against r²SCAN": {"on_each_member's_sign": {"agree": 2, "disagree": 0}, "on_each_pair's_order": {"agree": 1, "disagree": 0}, "mean_difference": -0.015, "mean_absolute_difference_as_percent_of_the_mean_size": 0.6, "mean_absolute_difference_in_changes_between_members_as_percent_of_their_mean_size": 3.7}}}, {"quantity": "C 1s binding energy from the clean face's vacuum level, in eV", "methods_and_checks": ["Plane-wave PAW DFT in VASP 6.6.1, as the difference of total energies with and without a core hole, corrected on a surface for the hole's periodic images. Each functional takes the same structure, which r²SCAN+rVV10 in our DFT code relaxed, mostly from a learned potential's proposal. Each element's binding energies are tied to one measured line, so the functionals' agreement on their size shows little, and it's their changes between members that test them. The runs have a frozen core, and on our test molecules r²SCAN's 2p shifts of Al, Si, P and S were on average 6 to 7% larger than all-electron PySCF's, by up to 0.6 eV, and some metals' were off by as large a share or more. A small shift whose initial- and final-state parts nearly cancel can be off by a larger one. A member with unlike atoms of an element gives the sort that its note names. Unless the quantity names an element, that atom can be of another element from one member to the next, as the one that binds comes first. Outside metals each face has its own zero, its vacuum level, so a change of binding energy between faces includes that of their potentials, and spectra wouldn't show it as it stands. Members can differ in their site and coverage, and their own records have the known errors."], "members": [{"member": "β-Si₃N₄(0001) with 6.0 NH₂ and 6.0 NH per nm²", "note": "1s of C in C5H7O2 (which has no bond to the surface), bonded to O and 2 C; its sort is unchecked against measurements", "r²SCAN": 290.47, "HSE06": 290.62, "PBEsol": 290.45}, {"member": "β-Si₃N₄(10-10) with 4.5 NH₂ and 4.5 NH per nm²", "note": "1s of C in C5H7O2 (which has no bond to the surface), bonded to O and 2 C; its sort is unchecked against measurements", "r²SCAN": 290.79, "HSE06": 290.97, "PBEsol": 290.77}], "agreement": {"margin": 0.1, "all methods": {"on_each_member's_sign": {"agree": 2, "disagree": 0}, "on_each_pair's_order": {"agree": 1, "disagree": 0}}, "HSE06 against r²SCAN": {"on_each_member's_sign": {"agree": 2, "disagree": 0}, "on_each_pair's_order": {"agree": 1, "disagree": 0}, "mean_difference": 0.165, "mean_absolute_difference_as_percent_of_the_mean_size": 0.1, "mean_absolute_difference_in_changes_between_members_as_percent_of_their_mean_size": 9.4}, "PBEsol against r²SCAN": {"on_each_member's_sign": {"agree": 2, "disagree": 0}, "on_each_pair's_order": {"agree": 1, "disagree": 0}, "mean_difference": -0.02, "mean_absolute_difference_as_percent_of_the_mean_size": 0.0, "mean_absolute_difference_in_changes_between_members_as_percent_of_their_mean_size": 0.0}}}, {"quantity": "shift from free Hacac's C bonded to O and 2 C, in eV", "methods_and_checks": ["Plane-wave PAW DFT in VASP 6.6.1, as the difference of total energies with and without a core hole, corrected on a surface for the hole's periodic images. Each functional takes the same structure, which r²SCAN+rVV10 in our DFT code relaxed, mostly from a learned potential's proposal. Each element's binding energies are tied to one measured line, so the functionals' agreement on their size shows little, and it's their changes between members that test them. The runs have a frozen core, and on our test molecules r²SCAN's 2p shifts of Al, Si, P and S were on average 6 to 7% larger than all-electron PySCF's, by up to 0.6 eV, and some metals' were off by as large a share or more. A small shift whose initial- and final-state parts nearly cancel can be off by a larger one. A member with unlike atoms of an element gives the sort that its note names. Unless the quantity names an element, that atom can be of another element from one member to the next, as the one that binds comes first. Outside metals each face has its own zero, its vacuum level, so a change of binding energy between faces includes that of their potentials, and spectra wouldn't show it as it stands. Members can differ in their site and coverage, and their own records have the known errors."], "members": [{"member": "β-Si₃N₄(0001) with 6.0 NH₂ and 6.0 NH per nm²", "note": "1s of C in C5H7O2 (which has no bond to the surface), bonded to O and 2 C; counted from free Hacac's C bonded to O and 2 C (the mean of 2 such atoms, at 292.87 eV in r²SCAN); its sort is unchecked against measurements", "r²SCAN": -2.4, "HSE06": -2.43, "PBEsol": -2.4}, {"member": "β-Si₃N₄(10-10) with 4.5 NH₂ and 4.5 NH per nm²", "note": "1s of C in C5H7O2 (which has no bond to the surface), bonded to O and 2 C; counted from free Hacac's C bonded to O and 2 C (the mean of 2 such atoms, at 292.87 eV in r²SCAN); its sort is unchecked against measurements", "r²SCAN": -2.07, "HSE06": -2.08, "PBEsol": -2.09}], "agreement": {"margin": 0.1, "all methods": {"on_each_member's_sign": {"agree": 2, "disagree": 0}, "on_each_pair's_order": {"agree": 1, "disagree": 0}}, "HSE06 against r²SCAN": {"on_each_member's_sign": {"agree": 2, "disagree": 0}, "on_each_pair's_order": {"agree": 1, "disagree": 0}, "mean_difference": -0.02, "mean_absolute_difference_as_percent_of_the_mean_size": 0.9, "mean_absolute_difference_in_changes_between_members_as_percent_of_their_mean_size": 6.1}, "PBEsol against r²SCAN": {"on_each_member's_sign": {"agree": 2, "disagree": 0}, "on_each_pair's_order": {"agree": 1, "disagree": 0}, "mean_difference": -0.01, "mean_absolute_difference_as_percent_of_the_mean_size": 0.4, "mean_absolute_difference_in_changes_between_members_as_percent_of_their_mean_size": 6.1}}}, {"quantity": "shift from free Hacac's C bonded to 3 H and C, in eV", "methods_and_checks": ["Plane-wave PAW DFT in VASP 6.6.1, as the difference of total energies with and without a core hole, corrected on a surface for the hole's periodic images. Each functional takes the same structure, which r²SCAN+rVV10 in our DFT code relaxed, mostly from a learned potential's proposal. Each element's binding energies are tied to one measured line, so the functionals' agreement on their size shows little, and it's their changes between members that test them. The runs have a frozen core, and on our test molecules r²SCAN's 2p shifts of Al, Si, P and S were on average 6 to 7% larger than all-electron PySCF's, by up to 0.6 eV, and some metals' were off by as large a share or more. A small shift whose initial- and final-state parts nearly cancel can be off by a larger one. A member with unlike atoms of an element gives the sort that its note names. Unless the quantity names an element, that atom can be of another element from one member to the next, as the one that binds comes first. Outside metals each face has its own zero, its vacuum level, so a change of binding energy between faces includes that of their potentials, and spectra wouldn't show it as it stands. Members can differ in their site and coverage, and their own records have the known errors."], "members": [{"member": "β-Si₃N₄(0001) with 6.0 NH₂ and 6.0 NH per nm²", "note": "1s of C in C5H7O2 (which has no bond to the surface), bonded to 3 H and C; counted from free Hacac's C bonded to 3 H and C (the mean of 2 such atoms, at 291.05 eV in r²SCAN, which lie from 290.88 to 291.21); its sort is unchecked against measurements", "r²SCAN": -2.12, "HSE06": -2.14, "PBEsol": -2.12}, {"member": "β-Si₃N₄(10-10) with 4.5 NH₂ and 4.5 NH per nm²", "note": "1s of C in C5H7O2 (which has no bond to the surface), bonded to 3 H and C; counted from free Hacac's C bonded to 3 H and C (the mean of 2 such atoms, at 291.05 eV in r²SCAN, which lie from 290.88 to 291.21); its sort is unchecked against measurements", "r²SCAN": -1.81, "HSE06": -1.82, "PBEsol": -1.83}], "agreement": {"margin": 0.1, "all methods": {"on_each_member's_sign": {"agree": 2, "disagree": 0}, "on_each_pair's_order": {"agree": 1, "disagree": 0}}, "HSE06 against r²SCAN": {"on_each_member's_sign": {"agree": 2, "disagree": 0}, "on_each_pair's_order": {"agree": 1, "disagree": 0}, "mean_difference": -0.015, "mean_absolute_difference_as_percent_of_the_mean_size": 0.8, "mean_absolute_difference_in_changes_between_members_as_percent_of_their_mean_size": 3.2}, "PBEsol against r²SCAN": {"on_each_member's_sign": {"agree": 2, "disagree": 0}, "on_each_pair's_order": {"agree": 1, "disagree": 0}, "mean_difference": -0.01, "mean_absolute_difference_as_percent_of_the_mean_size": 0.5, "mean_absolute_difference_in_changes_between_members_as_percent_of_their_mean_size": 6.5}}}, {"quantity": "shift from free Hacac's C bonded to H and 2 C, in eV", "methods_and_checks": ["Plane-wave PAW DFT in VASP 6.6.1, as the difference of total energies with and without a core hole, corrected on a surface for the hole's periodic images. Each functional takes the same structure, which r²SCAN+rVV10 in our DFT code relaxed, mostly from a learned potential's proposal. Each element's binding energies are tied to one measured line, so the functionals' agreement on their size shows little, and it's their changes between members that test them. The runs have a frozen core, and on our test molecules r²SCAN's 2p shifts of Al, Si, P and S were on average 6 to 7% larger than all-electron PySCF's, by up to 0.6 eV, and some metals' were off by as large a share or more. A small shift whose initial- and final-state parts nearly cancel can be off by a larger one. A member with unlike atoms of an element gives the sort that its note names. Unless the quantity names an element, that atom can be of another element from one member to the next, as the one that binds comes first. Outside metals each face has its own zero, its vacuum level, so a change of binding energy between faces includes that of their potentials, and spectra wouldn't show it as it stands. Members can differ in their site and coverage, and their own records have the known errors."], "members": [{"member": "β-Si₃N₄(0001) with 6.0 NH₂ and 6.0 NH per nm²", "note": "1s of C in C5H7O2 (which has no bond to the surface), bonded to H and 2 C; counted from free Hacac's C bonded to H and 2 C; its sort is unchecked against measurements", "r²SCAN": -2.49, "HSE06": -2.54, "PBEsol": -2.47}, {"member": "β-Si₃N₄(10-10) with 4.5 NH₂ and 4.5 NH per nm²", "note": "1s of C in C5H7O2 (which has no bond to the surface), bonded to H and 2 C; counted from free Hacac's C bonded to H and 2 C; its sort is unchecked against measurements", "r²SCAN": -2.06, "HSE06": -2.1, "PBEsol": -2.05}], "agreement": {"margin": 0.1, "all methods": {"on_each_member's_sign": {"agree": 2, "disagree": 0}, "on_each_pair's_order": {"agree": 1, "disagree": 0}}, "HSE06 against r²SCAN": {"on_each_member's_sign": {"agree": 2, "disagree": 0}, "on_each_pair's_order": {"agree": 1, "disagree": 0}, "mean_difference": -0.045, "mean_absolute_difference_as_percent_of_the_mean_size": 2.0, "mean_absolute_difference_in_changes_between_members_as_percent_of_their_mean_size": 2.3}, "PBEsol against r²SCAN": {"on_each_member's_sign": {"agree": 2, "disagree": 0}, "on_each_pair's_order": {"agree": 1, "disagree": 0}, "mean_difference": 0.015, "mean_absolute_difference_as_percent_of_the_mean_size": 0.7, "mean_absolute_difference_in_changes_between_members_as_percent_of_their_mean_size": 2.3}}}, {"quantity": "shift from the substrate's own line, of a surface atom that the species has changed, in eV", "methods_and_checks": ["Plane-wave PAW DFT in VASP 6.6.1, as the difference of total energies with and without a core hole, corrected on a surface for the hole's periodic images. Each functional takes the same structure, which r²SCAN+rVV10 in our DFT code relaxed, mostly from a learned potential's proposal. Each element's binding energies are tied to one measured line, so the functionals' agreement on their size shows little, and it's their changes between members that test them. The runs have a frozen core, and on our test molecules r²SCAN's 2p shifts of Al, Si, P and S were on average 6 to 7% larger than all-electron PySCF's, by up to 0.6 eV, and some metals' were off by as large a share or more. A small shift whose initial- and final-state parts nearly cancel can be off by a larger one. A member with unlike atoms of an element gives the sort that its note names. Unless the quantity names an element, that atom can be of another element from one member to the next, as the one that binds comes first. Outside metals each face has its own zero, its vacuum level, so a change of binding energy between faces includes that of their potentials, and spectra wouldn't show it as it stands. Members can differ in their site and coverage, and their own records have the known errors."], "members": [{"member": "β-Si₃N₄(0001) with 6.0 NH₂ and 6.0 NH per nm²", "note": "1s of surface N bonded to 3 H and Si; its sort is unchecked against measurements", "r²SCAN": 3.27, "HSE06": 3.29, "PBEsol": 3.04}, {"member": "β-Si₃N₄(10-10) with 4.5 NH₂ and 4.5 NH per nm²", "note": "1s of surface N bonded to 3 H and Si; its sort is unchecked against measurements", "r²SCAN": 2.89, "HSE06": 2.9, "PBEsol": 2.67}], "agreement": {"margin": 0.1, "all methods": {"on_each_member's_sign": {"agree": 2, "disagree": 0}, "on_each_pair's_order": {"agree": 1, "disagree": 0}}, "HSE06 against r²SCAN": {"on_each_member's_sign": {"agree": 2, "disagree": 0}, "on_each_pair's_order": {"agree": 1, "disagree": 0}, "mean_difference": 0.015, "mean_absolute_difference_as_percent_of_the_mean_size": 0.5, "mean_absolute_difference_in_changes_between_members_as_percent_of_their_mean_size": 2.6}, "PBEsol against r²SCAN": {"on_each_member's_sign": {"agree": 2, "disagree": 0}, "on_each_pair's_order": {"agree": 1, "disagree": 0}, "mean_difference": -0.225, "mean_absolute_difference_as_percent_of_the_mean_size": 7.3, "mean_absolute_difference_in_changes_between_members_as_percent_of_their_mean_size": 2.6}}}]}